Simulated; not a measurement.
{"formula": "C9H8ClNO3", "space_group": "P-1", "property": "electric field gradients and quadrupole couplings", "method": {"name": "r²SCAN+rVV10", "program": "dft", "known_error": "In our tests on 74 crystals, 83 quadrupole couplings of various elements lay typically 10% from the measured ones, and within 25% four times in five, though small ones can be far off."}, "notes": ["The gradients are for atoms at rest. Vzz is the tensor's principal value of largest size. A coupling is the size of eQVzz/h, for the isotope's tabulated quadrupole moment Q (Stone, IAEA, INDC(NDS)-0833, 2021). A site's number counts its element's sites in the structure's order.", "Our tests had no ²H, and no ¹⁴N in a molecule. Where water or a CH₃, NH₃ or NH₄ group turns, a measured coupling is an average, and can be far smaller.", "The remaining notes are on the crystal's structure and ground state.", "In a crystal of molecules, the gap in r²SCAN+rVV10 was typically 35 to 45% narrower than by G₀W₀ in our tests."], "caution": "Some of these results are doubtful; see the notes after them.", "values": {"sites": {"C1": {"Vzz_1e21_V_per_m2": 2.99, "asymmetry": 0.11}, "C2": {"Vzz_1e21_V_per_m2": 3.01, "asymmetry": 0.17}, "C3": {"Vzz_1e21_V_per_m2": 3.18, "asymmetry": 0.12}, "C4": {"Vzz_1e21_V_per_m2": -2.07, "asymmetry": 0.83}, "C5": {"Vzz_1e21_V_per_m2": 3.89, "asymmetry": 0.4}, "C6": {"Vzz_1e21_V_per_m2": -3.1, "asymmetry": 0.81}, "C7": {"Vzz_1e21_V_per_m2": 2.94, "asymmetry": 0.16}, "C8": {"Vzz_1e21_V_per_m2": 2.87, "asymmetry": 0.22}, "C9": {"Vzz_1e21_V_per_m2": 4.15, "asymmetry": 0.78}, "H1": {"Vzz_1e21_V_per_m2": 2.89, "asymmetry": 0.06, "isotope": "2H", "quadrupole_coupling_size_MHz": 0.2, "highest_NQR_line_MHz": 0.153}, "H2": {"Vzz_1e21_V_per_m2": 2.9, "asymmetry": 0.05, "isotope": "2H", "quadrupole_coupling_size_MHz": 0.2, "highest_NQR_line_MHz": 0.153}, "H3": {"Vzz_1e21_V_per_m2": 2.89, "asymmetry": 0.06, "isotope": "2H", "quadrupole_coupling_size_MHz": 0.2, "highest_NQR_line_MHz": 0.153}, "H4": {"Vzz_1e21_V_per_m2": 2.7, "asymmetry": 0.08, "isotope": "2H", "quadrupole_coupling_size_MHz": 0.186, "highest_NQR_line_MHz": 0.144}, "H5": {"Vzz_1e21_V_per_m2": 2.65, "asymmetry": 0.08, "isotope": "2H", "quadrupole_coupling_size_MHz": 0.183, "highest_NQR_line_MHz": 0.141}, "H6": {"Vzz_1e21_V_per_m2": 2.18, "asymmetry": 0.17, "isotope": "2H", "quadrupole_coupling_size_MHz": 0.151, "highest_NQR_line_MHz": 0.119}, "H7": {"Vzz_1e21_V_per_m2": 2.87, "asymmetry": 0.07, "isotope": "2H", "quadrupole_coupling_size_MHz": 0.199, "highest_NQR_line_MHz": 0.152}, "H8": {"Vzz_1e21_V_per_m2": 2.87, "asymmetry": 0.05, "isotope": "2H", "quadrupole_coupling_size_MHz": 0.198, "highest_NQR_line_MHz": 0.151}, "O1": {"Vzz_1e21_V_per_m2": 12.3, "asymmetry": 0.16, "isotope": "17O", "quadrupole_coupling_size_MHz": 7.59, "highest_NQR_line_MHz": 2.27}, "O2": {"Vzz_1e21_V_per_m2": -12.9, "asymmetry": 0.34, "isotope": "17O", "quadrupole_coupling_size_MHz": 7.97, "highest_NQR_line_MHz": 2.34}, "O3": {"Vzz_1e21_V_per_m2": 20.7, "asymmetry": 0.96, "isotope": "17O", "quadrupole_coupling_size_MHz": 12.8, "highest_NQR_line_MHz": 3.41}, "N": {"Vzz_1e21_V_per_m2": -9.86, "asymmetry": 0.95, "isotope": "14N", "quadrupole_coupling_size_MHz": 4.87, "highest_NQR_line_MHz": 4.82}, "Cl": {"Vzz_1e21_V_per_m2": 34.4, "asymmetry": 0.21, "Vzz_axis": "towards a neighbouring C", "isotope": "35Cl", "quadrupole_coupling_size_MHz": 67.9, "highest_NQR_line_MHz": 34.2}}}, "structure": {"cell": {"a": 6.787, "b": 7.27, "c": 10.597, "alpha": 98.09, "beta": 92.6, "gamma": 118.2}, "sites": [["C", "2i", 0.008, 0.137, 0.3167], ["C", "2i", 0.069, 0.2459, 0.443], ["C", "2i", 0.1331, 0.0484, 0.2624], ["C", "2i", 0.2568, 0.2671, 0.5165], ["C", "2i", 0.299, 0.521, 0.0893], ["C", "2i", 0.3221, 0.3771, 0.6506], ["C", "2i", 0.3218, 0.07, 0.3351], ["C", "2i", 0.3842, 0.1789, 0.4608], ["C", "2i", 0.3931, 0.737, 0.0524], ["H", "2i", 0.0313, 0.6878, 0.5152], ["H", "2i", 0.083, 0.9616, 0.1643], ["H", "2i", 0.141, 0.8827, 0.7387], ["H", "2i", 0.1581, 0.4927, 0.144], ["H", "2i", 0.2388, 0.4014, 0.0014], ["H", "2i", 0.3068, 0.9187, 0.9793], ["H", "2i", 0.4211, 0.0013, 0.2938], ["H", "2i", 0.4685, 0.803, 0.4827], ["O", "2i", 0.236, 0.7748, 0.0068], ["O", "2i", 0.4039, 0.1387, 0.9355], ["O", "2i", 0.467, 0.4987, 0.158], ["N", "2i", 0.4875, 0.3863, 0.7187], ["Cl", "2i", 0.1668, 0.4935, 0.7146]], "relaxed_in": "r²SCAN+rVV10", "starting_structure": "a measured one from the Crystallography Open Database"}, "ground_state": {"method": "r²SCAN+rVV10", "program": "dft", "energy_above_hull_meV_per_atom": 342, "magnetic_order": "none"}, "notes_on_the_results": {"notes": ["By Löwdin's projections, Cl's p orbital along the axis of Vzz holds 1.29 electrons, and the two across it 1.92 each on average. These counts move charge from anions to cations, so they compare only between sites with like neighbours, and to about 0.03 electron. In our tests such counts followed large changes of a gradient, but not always those of about 10%.", "Where the asymmetry is near 1, Vzz's sign and axis say little."]}, "run_times": {"this_property": ["r²SCAN+rVV10 single point with electric field gradients (44 atoms, 90 k-points): 23 s on 16 vCPUs (Intel Xeon).", "r²SCAN+rVV10 single point (44 atoms, 90 k-points): 30 s on 16 vCPUs (Intel Xeon).", "Together these used 14 vCPU-minutes."]}}